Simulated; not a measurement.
{"formula": "Sm2(Se2O5)2(SeO3)", "space_group": "P2_1/c", "property": "orbital make-up of the electronic states", "method": {"name": "r²SCAN+rVV10, with Löwdin's projections of the states", "program": "our DFT code", "known_error": "In our tests on 61 crystals, our DFT code and VASP agreed within 0.05 eV on a centre and 1 point on a share nine times in ten, but another choice of orbitals often changes a share by 10 to 60% of itself, and typically moves a centre by 0.1 eV, or by 0.3 for an early metal's d and 0.7 for a metal's p."}, "notes": ["Our DFT code projects the states on free atoms' orbitals, made orthogonal by Löwdin's method, and our own script averages over energy, so counts and shares are approximate.", "A shell's centre is the mean energy of the middle 80% of its filled states, over all its element's atoms, and its marks are the means around their 10% and 90% points. Its count includes its share of the bonds, so a formally empty shell has one too.", "What a shell has below the lowest energy that is counted, as in the 2s bands of N, O and F, is left out, so its count can be short.", "Energies are from the valence-band top, and states are counted down to −12 eV. A shell may have gaps between its marks, so its centre is a mean and needn't be a level. Weight in a distant band can pull a mark far out, and the centre too.", "The shares of the highest filled and the lowest empty state are means over any states that are degenerate with them. Those within 0.3 eV can differ, since a flatter band nearby can outweigh that state.", "The rest of the states lies in shells that aren't named, such as most elements' outer s, or in no orbital, as between the atoms. Most metals' empty p shells aren't projected on, so their neighbours' counts and shares take in part of that weight.", "The d shell of Sm is wide enough to take in part of the neighbours' states, so its weight in the filled states can be too high.", "These states are calculated without spin–orbit coupling, which would split Se 4p.", "The remaining notes are on the crystal's structure and ground state.", "Sm is calculated as trivalent, with its 4f electrons held in the core, so their moment and levels are left out. Its PAW file is pslibrary's, regenerated with an added f projector that was set by agreement with VASP.", "Sm's empty 4f level may really lie below the conduction band, and narrow the gap.", "The gap in r²SCAN+rVV10 is usually too narrow, unless a real 4f level lies inside it."], "values": {"filled_shells": {"Sm 5d": {"electrons_per_atom": 1.2, "centre_eV": -3.32, "lower_mark_eV": -7.0, "upper_mark_eV": -1.0}, "Se 4p": {"electrons_per_atom": 2.1, "centre_eV": -4.74, "lower_mark_eV": -7.0, "upper_mark_eV": -1.3}, "O 2p": {"electrons_per_atom": 4.8, "centre_eV": -2.6, "lower_mark_eV": -6.2, "upper_mark_eV": -0.7}}, "shares_within_0.3_eV_of_the_valence_band_top_percent": {"O 2p": 76, "Se 4p": 11, "Sm 5d": 1, "the rest": 12}, "shares_within_0.3_eV_of_the_conduction_band_bottom_percent": {"Se 4p": 55, "O 2p": 25, "Sm 5d": 6, "the rest": 15}, "shares_of_the_highest_filled_state_percent": {"O 2p": 79, "Se 4p": 10, "Sm 5d": 1, "the rest": 11}, "shares_of_the_lowest_empty_state_percent": {"Se 4p": 54, "O 2p": 24, "Sm 5d": 8, "the rest": 14}}, "structure": {"cell": {"a": 9.931, "b": 10.144, "c": 12.819, "beta": 112.38}, "sites": [["Sm", "4e", 0.06, 0.1771, 0.4212], ["Sm", "4e", 0.1839, 0.7396, 0.4099], ["Se", "4e", 0.1071, 0.0875, 0.725], ["Se", "4e", 0.1569, 0.0598, 0.1802], ["Se", "4e", 0.3554, 0.7332, 0.1959], ["Se", "4e", 0.3642, 0.0842, 0.0395], ["Se", "4e", 0.4217, 0.0196, 0.6032], ["O", "4e", 0.0123, 0.5658, 0.9145], ["O", "4e", 0.0195, 0.6692, 0.7373], ["O", "4e", 0.0522, 0.178, 0.0917], ["O", "4e", 0.0946, 0.5718, 0.2642], ["O", "4e", 0.1826, 0.7441, 0.0973], ["O", "4e", 0.2054, 0.1196, 0.3096], ["O", "4e", 0.2028, 0.1291, 0.9443], ["O", "4e", 0.2888, 0.1294, 0.5602], ["O", "4e", 0.3323, 0.0961, 0.1704], ["O", "4e", 0.3394, 0.7281, 0.8154], ["O", "4e", 0.3576, 0.5786, 0.5173], ["O", "4e", 0.3632, 0.5569, 0.212], ["O", "4e", 0.3729, 0.6043, 0.0102]], "relaxed_in": "r²SCAN+rVV10", "starting_structure": "a calculated one from the Materials Project"}, "ground_state": {"method": "r²SCAN+rVV10", "program": "our DFT code", "energy_above_hull_meV_per_atom": 0, "magnetic_order_without_4f_moments": "none"}, "run_times": {"this_property": ["Our DFT code, r²SCAN+rVV10 single point with density of states (80 atoms, 3×3×3 k-mesh, 180-point k-mesh for the density of states): 20 min on 16 vCPUs (Intel Xeon)."]}}